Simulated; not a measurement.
{"property": "migration barrier of a dopant or an impurity", "host": "MoS2", "host_structure": "bulk 2H", "guest": "O", "defect": "interstitial O", "charge": 0, "unpaired_electrons": 0, "choice_of_charge": "A rough first look in r²SCAN tried the charges +2, 0 and −2, and set aside +2 and −2, for which it had no lowest form that held its carriers. This one was taken as the only one left. It needn't be the stable one at a given Fermi level.", "definition": "The highest point of the lowest path that was found on which the guest can travel without end in at least one direction, counted from the defect's lowest form (a form is a relaxed local minimum), at a fixed charge and spin. As for diffusion in equilibrium, the path needn't pass through that form, though a guest that starts there has to get out of it first. The guest may take a host atom's site while that atom stays beside it (within 3.3 Å for the lowest form, unless the path has a lower one, and about 4.7 Å on the way, or 0.3 Å more in the larger cell). It leaves out the energy to form the defect, and any trapping at others.", "method": "Plane-wave PAW DFT in our DFT code, on the host's measured lattice (Physical Review B 65, 092105, 2002), with the supercell fixed and all atoms free, but for one far atom in each layer, whose two coordinates along the layer were fixed to keep the layers in register. Forms were relaxed from many starts and joined by climbing-image elastic bands, in r²SCAN at 420 eV, in 72 sites with one mean-value k-point. The search then went on from its low forms and hops in 192 sites with one mean-value k-point. In all it took 135 relaxations and 106 bands in r²SCAN. r²SCAN's barrier is from single points on the deciding structures, at 520 eV with 2×2×2 k-points. HSE06's adds to each of those the change from r²SCAN to HSE06 in the 72-site cell, where both relaxed the forms and the bands. HSE06 had no search of its own. The barrier has no spin polarisation. Single points at 420 eV, with the searches' k-points, then tested the lowest form and the highest saddle against r²SCAN's triplet and, if that lay under 2.5 eV above, against a start with opposite spins. Warnings about magnetism can come from those. There is no zero-point, thermal, spin–orbit or added dispersion term.", "known_errors": "Against measured barriers of interstitials, r²SCAN missed 13 in covalent semiconductors, mostly silicon, by 0.11 eV on average (at worst 0.75 too low); 5 of H, Li and He in TiO₂, SnO₂ and In₂O₃ by 0.42 eV on average (at worst 1.15 too low); and 10 loosely measured ones, most in nitrides, by 0.43 eV on average (at worst 1.15 too low). HSE06 did about as well. None was of a halogen or in HfO₂, ZrO₂ or Al₂O₃, and a measured barrier can include trapping or be along a harder direction. The search can miss a lower form or path. A second one, with other random starts and twice the effort, moved 3 of 97 barriers by over 0.1 eV. VASP, on the same structures, came within 0.02 eV of 18 r²SCAN barriers of closed-shell defects in hosts with a gap, on average, and 0.11 at worst.", "migration_barrier_eV": {"r2SCAN": 1.68, "HSE06": 1.86}, "r2SCAN_barrier_is_for_travel": "within the (0 0 1) plane", "directions": {"about": "These are r²SCAN's as relaxed, and those by extent count from form A. Directions and planes are in the conventional cell, and stand for their equivalents, which together may span more dimensions than one path does. All but the lowest had a lighter search, and so are upper bounds.", "r2SCAN_barriers_by_extent_of_travel_eV": {"within the (0 0 1) plane": 1.68, "in all three dimensions": 3.23}}, "path": {"about": "Structures and energies here are r²SCAN's as relaxed, before the final single points, and energies count from form A. A letter stands for all of a form's copies by symmetry, and a hop may be taken either way. Up to five of the lowest forms are listed, with those on the path. Other atoms than those named may lie well off their sites.", "forms": {"A": {"r2SCAN_energy_eV": 0.0, "is": "O between the sites. Nearest to the guest are 1 S at 1.46 Å."}, "B": {"r2SCAN_energy_eV": 1.1, "is": "O between the sites. Nearest to the guest are 1 S at 1.55 Å."}, "C": {"r2SCAN_energy_eV": 1.15, "is": "O 0.7 Å from a site of S, with a displaced S atom 2.4 Å from it. Nearest to the guest are 3 Mo at 2.05 to 2.07 Å and 1 S at 2.38 Å."}, "D": {"r2SCAN_energy_eV": 1.31, "is": "O between the sites. Nearest to the guest are 3 Mo at 1.93 Å."}, "E": {"r2SCAN_energy_eV": 1.66, "is": "O 0.8 Å from a site of S, with a displaced S atom 1.6 Å from it. Nearest to the guest are 1 S at 1.64 Å."}}, "hops": [{"hop": 1, "between": ["A", "A"], "largest_moves": "O by 2.0 Å", "r2SCAN_energies_along_it_eV": [0.0, 0.25, 1.68, 0.25, 0.0], "is_the_highest": true}], "a_sequence_of_hops_that_repeats": [1], "at_the_highest_saddle": "Nearest to the guest are 2 S at 1.83 Å."}, "r2SCAN_as_relaxed_by_sites_in_the_supercell_eV": {"72": 1.66, "192": 1.69, "72, for the larger cell's form and saddle": 1.66}, "structures": {"about": "The cells are the host's measured ones. The atoms are those within 4.5 Å of the guest, in Å from it, as r²SCAN relaxed them. The saddle needn't lie beside the lowest form.", "space_group": "P6_3/mmc (194)", "conventional_cell_ang": [[3.169, 0.0, 0.0], [-1.585, 2.744, 0.0], [0.0, 0.0, 12.324]], "supercell_ang": [[12.676, 0.0, 0.0], [-6.338, 10.978, 0.0], [0.0, 0.0, 24.648]], "lowest_form": ["O 0.00 0.00 0.00", "S 0.00 0.00 -1.46", "S 0.00 -1.84 1.99", "S 1.60 0.92 1.99", "S -1.60 0.92 1.99", "S 1.58 2.72 -1.23", "S -1.58 2.72 -1.23", "S 3.15 0.01 -1.23", "S -3.15 0.01 -1.23", "S 1.57 -2.73 -1.23", "S -1.57 -2.73 -1.23", "Mo -1.63 0.94 -2.85", "Mo 0.00 -1.88 -2.84", "Mo 1.63 0.94 -2.85", "Mo 0.00 0.00 3.52", "S 3.16 -1.82 1.95", "S 0.00 3.65 1.95", "S -3.16 -1.82 1.95", "S 0.00 0.00 -4.37"], "highest_saddle": ["O 0.00 0.00 0.00", "S -0.70 -0.41 1.64", "S 0.70 0.41 -1.64", "S 0.83 2.29 1.60", "S -0.83 -2.29 -1.60", "S -2.40 0.42 -1.60", "S 2.40 -0.43 1.60", "Mo 0.84 0.48 3.19", "Mo -0.84 -0.49 -3.19", "S -0.82 3.18 -1.56", "S -2.34 2.30 1.56", "S 0.82 -3.18 1.56", "S 2.34 -2.30 -1.56", "Mo -2.35 0.48 3.12", "Mo 0.76 2.28 -3.12", "Mo -0.76 -2.28 3.12", "Mo 2.35 -0.48 -3.12", "S -2.35 -3.18 1.55", "S 2.35 3.18 -1.55", "S -3.93 -0.44 1.55", "S 3.93 0.44 -1.55"]}, "warnings_in_any_run_including_those_set_aside": {"cutoff_below_recommended": "The cutoff of 420 eV is below the recommended 500 eV.", "lost_moment": "An atom or the cell lost its initial magnetic moment.", "changed_spin": "The magnetic moment of an atom or the cell changed by 0.1 Bohr magnetons between two SCF runs.", "neb_end_point": "The first end point has a residual force of 0.0753 eV/Å, so the barrier from this end point is underestimated.", "changed_orbitals": "An atom's p, d or f electrons moved to other orbitals or atoms between two SCF runs.", "no_starting_moments": "The calculation may have missed a lower-energy magnetic state."}, "run_times": ["a first look at one charge, with several r²SCAN relaxations side by side, in our DFT code (73 atoms): 346 s on 16 vCPUs (AMD EPYC).", "a stretch of the search, which is many r²SCAN relaxations and elastic bands, in our DFT code, 3 runs (73 to 193 atoms): 2,777 to 6,366 s each on 16 vCPUs (AMD EPYC).", "r²SCAN single point, in our DFT code, 2 runs (73 atoms): 17 to 21 s each on 16 vCPUs (AMD EPYC).", "r²SCAN single point, at the higher cutoff and on the finer mesh, in our DFT code, 2 runs (193 atoms): 250 to 251 s each on 16 vCPUs (AMD EPYC).", "relaxations in r²SCAN and then in HSE06, in our DFT code (73 atoms): 94 s on 16 vCPUs (AMD EPYC).", "elastic bands in r²SCAN and then in HSE06, with their ends' relaxations, in our DFT code (73 atoms): 363 s on 16 vCPUs (AMD EPYC).", "HSE06 single point, in our DFT code (73 atoms): 67 s on 16 vCPUs (AMD EPYC).", "r²SCAN single points that test a closed shell against spin-polarised states, in our DFT code (193 atoms): 511 s on 16 vCPUs (AMD EPYC).", "r²SCAN and HSE06 single points that test a closed shell against spin-polarised states, in our DFT code, 2 runs (73 atoms): 370 to 460 s each on 16 vCPUs (AMD EPYC)."]}